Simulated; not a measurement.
{"formula": "Rb2HgO2", "space_group": "I4/mmm", "property": "Seebeck coefficient against doping and temperature", "of": {"carriers": "electrons"}, "method": {"name": "Boltzmann equation at a constant relaxation time, on r²SCAN's bands with spin–orbit coupling", "program": "The DFT code and BoltzTraP2 26.3.1", "known_error": "In our only tests with gaps over 1 eV in r²SCAN, on three oxides and TiCoSb, whose gaps reach 2.2 eV, it fell short of all 14 measured coefficients, typically by a third."}, "notes": ["BoltzTraP2 interpolated the bands from 167 k-points that symmetry leaves distinct, and misses further points near the edges by about 1 meV.", "Each mass is that of one parabolic band with as many electrons and the same conductivity or Seebeck coefficient.", "The values without an axis are for grains of all orientations side by side.", "While one sign of carrier conducts, the coefficient depends on how the relaxation time changes with energy, and not on its length. The second set of values has scattering in proportion to the density of states, which in doped crystals missed measurements by more, nearly always falling short, and sometimes had the wrong sign.", "Doping only moves the Fermi level in the static crystal's bands, which is crude at 10²¹ per cm³. Phonon drag and polarons are left out, and whether the crystal can be so doped or so heated isn't calculated.", "The remaining notes are on the crystal's structure and ground state.", "The gap in r²SCAN is typically 20 to 30% too narrow, by our tests."], "caution": "Some of these results are doubtful; see the notes after them.", "structure": {"cell": {"a": 4.135, "c": 14.246}, "sites": [["Rb", "4e", 0, 0, 0.3328], ["Hg", "2a", 0, 0, 0], ["O", "4e", 0, 0, 0.1381]], "relaxed_in": "r²SCAN", "starting_structure": "a measured one from the Crystallography Open Database"}, "values": {"net_doping_per_cm3": [1e+18, 1e+19, 1e+20, 1e+21], "seebeck_coefficient_microvolt_per_K": {"300 K": [-634, -436, -244, -82], "600 K": [-719, -521, -324, -141], "900 K": [-764, -566, -368, -177]}, "seebeck_coefficient_with_scattering_by_density_of_states_microvolt_per_K": {"300 K": [-579, -382, -197, -59], "600 K": [-676, -478, -283, -108], "900 K": [-726, -528, -331, -146]}, "seebeck_coefficient_by_axis_microvolt_per_K": {"a": {"300 K": [-638, -440, -247, -78], "600 K": [-714, -516, -318, -129], "900 K": [-752, -553, -355, -160]}, "c": {"300 K": [-614, -416, -226, -106], "600 K": [-745, -548, -354, -190], "900 K": [-812, -614, -417, -229]}}, "conductivity_over_relaxation_time_1e18_per_ohm_m_s": {"300 K": [0.025, 0.25, 2.5, 23], "600 K": [0.023, 0.23, 2.3, 22], "900 K": [0.021, 0.21, 2.1, 20]}, "conductivity_over_relaxation_time_by_axis_1e18_per_ohm_m_s": {"a": {"300 K": [0.031, 0.31, 3.1, 29], "600 K": [0.029, 0.28, 2.8, 26], "900 K": [0.025, 0.25, 2.5, 23]}, "c": {"300 K": [0.013, 0.13, 1.2, 10], "600 K": [0.012, 0.12, 1.2, 13], "900 K": [0.013, 0.13, 1.3, 15]}}, "fermi_level_above_the_conduction_band_bottom_eV": {"300 K": [-0.13, -0.07, 0.0, 0.11], "600 K": [-0.31, -0.19, -0.07, 0.09], "900 K": [-0.51, -0.33, -0.15, 0.06]}, "conductivity_mass_in_electron_masses": {"300 K": [1.1, 1.1, 1.1, 1.2], "600 K": [1.2, 1.2, 1.2, 1.3], "900 K": [1.3, 1.3, 1.3, 1.4]}, "seebeck_mass_in_electron_masses": {"300 K": [3.0, 3.0, 3.0, 2.9], "600 K": [2.9, 2.9, 2.9, 2.8], "900 K": [2.7, 2.7, 2.7, 2.6]}, "highest_power_factor_over_relaxation_time_1e10_W_per_m_K2_s": {"300 K": 18, "600 K": 43, "900 K": 63}, "doping_at_that_power_factor_per_cm3": {"300 K": 4e+20, "600 K": 8e+20, "900 K": 1e+21}, "seebeck_coefficient_at_that_power_factor_microvolt_per_K": {"300 K": -145, "600 K": -154, "900 K": -177}, "gap_of_these_bands_eV": 2.49}, "ground_state": {"method": "r²SCAN", "program": "dft", "energy_above_hull_meV_per_atom": 0, "magnetic_order": "none"}, "notes_on_the_results": {"notes": ["The bands have a gap of 2.49 eV, against a gap of 2.58 eV without spin–orbit coupling.", "Within 0.3 eV of their bottom, the conduction bands have minima at a point near k = (0.46, 0, 0) (4 valleys) and at Γ (one valley, 0.10 eV higher). Here k is in the reciprocal axes of the conventional cell. Valleys with a barrier of under 15 meV between them count as one.", "The highest power factor is sought among the dopings of 10¹⁷ to 10²¹ per cm³ that give the coefficient the carriers' own sign, and leave the Fermi level within 0.5 eV of the gap. At 900 K it is still rising at one of those limits."]}, "run_times": {"this_property": ["r²SCAN+SOC single point with band energies, 2 runs (5 atoms, 72 k-points): 6 s (bands at 18 k-points) and 15 s (bands at 48 k-points) on 4 vCPUs.", "r²SCAN+SOC single point with band energies (5 atoms, 72 k-points, bands at 137 k-points): 14 s on 16 vCPUs (Intel Xeon).", "BoltzTraP2, band interpolation and Boltzmann transport (5 atoms, 6 bands, 167 irreducible k-points): 6 s on 4 vCPUs (AMD EPYC).", "BoltzTraP2, band interpolation and search for valleys (5 atoms, 6 bands, 167 irreducible k-points): 3 s on 4 vCPUs (AMD EPYC).", "Together these used 5.7 vCPU-minutes."]}}